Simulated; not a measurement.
{"formula": "Ru2SbAs3", "space_group": "Pm", "property": "refractive index and optical absorption", "method": {"name": "r²SCAN by independent particles, moved to HSE06's gap, without excitons, local fields, phonons or spin–orbit coupling", "program": "dft", "known_error": "In our tests on 54 crystals with direct gaps over 1.2 eV, it missed the refractive index measured below the gap by 3% on average, while Abbe numbers were about a quarter too high, and absorption near the edge was often only half the measured."}, "notes": ["If p, d or f levels of Sb form a band edge, spin–orbit coupling mixes them, which can brighten a weak or forbidden transition, though not one that parity forbids, and can shrink the spread between polarisations.", "The onsets share the error of HSE06's gap. In our tests on 13 compounds of Ru, Rh or Os without moments, to which it gave under 2.3 eV, HSE06's gap was always wider than the measured one, by 0.35 eV on average.", "Coordinates of k are in the reciprocal axes of the conventional cell."], "caution": "Some of these results are doubtful; see the notes after them.", "values": {"refractive_index_at_long_wavelengths": 4.28, "electronic_permittivity": 18.3, "refractive_index_at_589_nm": 4.71, "refractive_index_at_589_nm_by_polarisation": {"nearly perpendicular to the ab plane": 4.56, "along b": 4.44, "at 7° from a": 5.18}, "birefringence_at_long_wavelengths": 0.645, "birefringence_at_589_nm": 0.74, "abbe_number": null, "onset_of_direct_absorption_at_1_per_μm_eV": 1.26, "onset_above_band_gap_eV": 0.6, "onset_of_direct_absorption_at_10_per_μm_eV": 1.58, "direct_absorption_at_589_nm_per_μm": 24, "efficiency_of_an_ideal_solar_cell_0.5_μm_thick_by_direct_absorption_percent": 12.8}, "structure": {"cell": {"a": 5.574, "b": 3.062, "c": 6.343, "beta": 91.31}, "sites": [["Ru", "1a", 0, 0, 0], ["Ru", "1b", 0.4808, 0.5, 0.5174], ["Sb", "1a", 0.8241, 0, 0.3741], ["As", "1a", 0.1773, 0, 0.6515], ["As", "1b", 0.3205, 0.5, 0.1421], ["As", "1b", 0.6666, 0.5, 0.8766]], "relaxed_in": "r²SCAN", "starting_structure": "a calculated one from the Open Quantum Materials Database"}, "ground_state": {"method": "r²SCAN", "program": "dft", "energy_above_hull_meV_per_atom": 41, "magnetic_order": "none"}, "notes_on_the_results": {"notes": ["Every transition is moved up by 0.45 eV, which makes the least direct gap 1.18 eV, as in HSE06. The band gap in HSE06 is 0.65 eV, and without phonons nothing is absorbed between the two.", "The transition across r²SCAN's least direct gap, at a point near k = (0.04, 0.25, −0.3), is weak: its Kane energy 2|p|²/m is 0.07 eV, as a mean over polarisations. The first transition at that point whose mean Kane energy is 1 eV or more lies 2.02 eV higher.", "Some polarisation reaches 1 per μm at 1.20 eV, and at 1.43 eV all of them do, a spread of 0.23 eV. The first polarisation lies along c and the last along b, 90° apart.", "Up to 8 eV, the mean ε₂, smoothed, has a peak of 30 at 4.2 eV.", "Light of 589 nm lies above the direct gap, so the index there is the real part of a complex one, which we haven't tested and which can change fast with the wavelength. The mean index doesn't rise from 656 nm to 486, where it is 4.80 and 4.76, so it has no Abbe number.", "Sunlight (AM1.5G) offers 61.1 mA/cm² above the band gap of 0.65 eV, of which a film 500 nm thick on a mirror, with no reflection at its front, absorbs 37.9 by direct transitions. With only the radiative loss of a perfect absorber with that gap, a film's efficiency would be 12.8%. With so indirect a gap a real film also absorbs with a phonon's help, as silicon does, and could be far more efficient.", "Spin–orbit coupling, which is left out, narrows the least direct gap by 0.05 eV, and may move the onsets by as much.", "The remaining notes are on the crystal's structure and ground state.", "In r²SCAN, a gap as narrow as this crystal's is often half the real one, or less."]}, "run_times": {"this_property": ["HSE06 single point with band energies (6 atoms, 180 k-points, bands at 8 k-points): 36 s on 16 vCPUs (AMD EPYC).", "r²SCAN single point with independent-particle optics, 2 runs (6 atoms, 288 k-points): 33 s (1 k-point for the optics, 19 empty bands) and 15 min (33 empty bands) on 4 vCPUs (AMD EPYC).", "Together these used 71 vCPU-minutes."]}}